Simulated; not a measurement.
{"film": "Ir", "face": "Ir(111)", "precursor": "Ir(cod)Cp", "co_reactants": ["(CH3)3CNH2"], "abbreviations": {"cod": "1,5-cyclooctadiene, C8H12", "CpH": "cyclopentadiene, C5H6", "Cp": "cyclopentadienyl, C5H5"}, "about": "A calculated cycle of thermal atomic layer deposition (ALD), in growth on one face of the film itself, so it says nothing of nucleation on another material. Its values are calculated, and use a measurement only where they say so. The precursor and the process may never have been tried, and volatility wasn't calculated. * marks an adsorbed species, (g) a gas and (s) a solid. Formulas show which atoms are joined, and no multiple bonds.", "caveat": "In rev-vdW-DF2's tests of this slab with Cl, CO and an adatom, a finer k-mesh than the energies' moved an energy of adsorption by up to 0.02 eV (1.0%), a wider cell (where the site was the same) by 0.05 eV (2.3%), and more held layers by 0.06 eV (2.9%), where the percentages are of those energies' mean size.", "series": ["Thermal ALD on Ir(111) with (CH3)3CNH2, in which the metal's precursor changes", "Thermal ALD on Ir(111) from Ir(cod)Cp, in which the co-reactant changes", "Thermal ALD from Ir(cod)Cp and (CH3)3CNH2, in which the film or its face changes"], "conditions": "Ir(cod)Cp at 10 Pa for 2 s, then (CH3)3CNH2 at 100 Pa for 10 s, each followed by 5 s in vacuum.", "method": {"slab": "The slab was cut from the crystal at rev-vdW-DF2's lattice (a = 3.859 Å), and is 11.1 Å thick, with its lowest 67% of atoms held.", "dft": "Plane-wave PAW DFT in our DFT code. Each adsorbed fragment and each step was calculated alone on a slab about 11 to 14 Å wide. Learned potentials proposed poses and paths, and rev-vdW-DF2 gave the structures and the adsorbates' harmonic vibrations. r²SCAN+rVV10, optB88-vdW and RPBE are single points on those. optB88-vdW is close kin to rev-vdW-DF2, so their agreement shows little. RPBE has no dispersion, and can leave a molecule unbound on those structures, which acts as a false barrier to its landing, so its kinetics means little for bulky precursors.", "network": "The steps were listed by rule: the loss of each ligand, the scissions of small fragments, chosen transfers of H and of ligands, and the ways to volatile products. A step outside that list may be faster. A metal complex or silane that any of our cycles doses is taken only in the pose in which it lands, even where a step makes it on the face. Some have a form that is lower by 0.2 to about 2 eV, so such a step can be far too slow. A larger ligand breaks down only by the one or two routes that a rough search with the learned potential PET-MAD found easiest, and takes H in one order. That choice matters: for one Ru precursor, adding other cycles' carbon fragments cut the growth 7 to 600 times, and the precursor's own deposition thousands of times.", "rates": "Harmonic transition-state theory, on the adsorbates' own modes less a saddle's lowest, with those under 50 cm⁻¹ raised to that, and ideal gases with their full entropy. There's no tunnelling, and equivalent paths count once. Diffusion and a molecule's landing in its adsorbed state are assumed to have no barrier. An atom joins or leaves a solid, with no barrier, as a bare adatom. On a flat face a lone one usually lies well above the solid, so the last ligand may leave more easily at a real step or island. A metal atom can also do so with one of the face's O, as at a kink, and in a further run with one halogen. Either can give etching, which may or may not be real. Where DFT's layers of a compound film's own elements, or of Al or Zn, gather into islands, atoms also pass straight between those and the solids, which can speed etching as well as growth, though a step's values are a lone adatom's. Other atoms first have to leave theirs.", "simulation": "Our own mean-field rate equations, with 15 sites a nm² and nothing fitted to measurements, ran from the clean face for up to 100 cycles. Residues can go on building up for thousands, so even a growth that isn't marked as still changing may later fall, or stop. By-products never return, one with a metal, Si or B but no C or H leaves no faster than its vapour pressure in that functional allows (where it isn't also a reactant, and the calculated solids and 100 Pa of O2 can make it up; RPBE's is often many powers of ten above the others', and can give false etching), and the face keeps its structure. In a cycle, residues stay on top and block the face, and a solid that their chemical potentials favour is only noted. The precursor was also run by itself, on the steps that all its cycles on this face share, and once more with its metal's carbides, nitrides, oxides and phosphides free to grow and one atomic layer of the film within reach. Any carbon of its own can also become graphite, with no barrier, in a third such run, and in no other. In those three its own O, and its N except on a nitride, are crowded as its other fragments are. No other solid has a surface of its own, so the model can miss the growth of an oxide that ends a real window. The cycles ended sooner only where they repeated exactly, or were very slow to integrate. Any others are marked as still changing if their deposit varied by over 5% plus 0.005 atoms a nm² in the last 30, unless they swing. A swing's mean can depend on the time steps. Bare foreign adatoms that are under 1e-20 a site name no solid, unless the face also holds islands of them, or bare carbon chains.", "crowding": "A fragment's binding weakens as in DFT's layers of it, or of one with the same two or more atoms other than H, and steeply beyond the densest, which a small cell can make too sharp for a large ligand. Any other, and NH3, is raised by the layer's spreading pressure times its van der Waals footprint, and if it's volatile by at most its binding. Any attraction in DFT's layers is left out, unless single atoms gather into islands. A gas with a calculated vapour pressure counts as volatile above 1e-4 Pa, a sharp switch that can itself start or stop the growth. Only this cycle's own layers lend their curves, so another cycle on this face may crowd the same fragment differently. A molecule that may lie on top of the layer takes almost no room, so one that evaporates slowly can pile up past a layer. A metal complex's saddle is raised as its reactants are, and any other by the mean of its two sides. There are no hydrogen bonds between unlike species, so NH3 and H2O are hindered too much. In 5678 of our rev-vdW-DF2 calculations of a fragment or a saddle in a layer of another, made after this rule was chosen, the mean rise was 0.52 eV, and 0.80 eV by this rule, whose mean error was 0.50 eV (77% of the rises' mean size). 40% of those layers were of O, CO, Cl or F, and 75% on pure metals. A full layer can jam, since a step's products need their whole size in it, which can give a false lack of growth. Growth can be very sensitive to those sizes: making one residue 7% smaller cut one cycle's a hundredfold, and giving fragments that differ only in H their own sizes, in place of one, moved some onsets by over 200 K, in several functionals alike. The model also assumes that H crowds only H, that bare metal atoms crowd only each other, that a co-reactant's own O, N, halogen, Si, B, Al or Zn species crowd only each other (but for O beside a halide or oxide precursor), and that all the rest crowd each other. In DFT's layers those groups do crowd each other. The assumption stands in for a real layer's defects and for reactions on top of it, so the groups' amounts can add up to more than a real face holds. One further run has a single group. Where a layer was calculated in two cells, and its lone fragment binds more strongly in the wider one than in the narrower, that gain is left out, as is any smaller repulsion."}, "checks_against_measurements": ["This model missed our pass mark against published processes (70% of each outcome right, and temperatures within 50 K, better than guessing their median and 75% in order). So did an earlier version, whose cases guided its changes. It ran at its own doses, on flat faces, and is fitted to no case, but wasn't built blind to any. Growth counted, self-limited or not, at any temperature that the paper tried, unless one foreign solid stayed favoured. The figures are rev-vdW-DF2's. Its new cases are too few for a pass. Of 6 processes that grew the metal, it grew it in 3, but all of those are just old cases with one more dose. In 6 that grew an oxide or a nitride, it grew no metal, but nothing else either. For 7 precursors, its temperatures of decomposition were a mean 219 K from the published ones (42% of the absolute temperature; +162 K with its sign), or 120 K (23%; +40 K) if their carbon can become graphite, against 85 K for guessing their median. Many of the published ones are only upper bounds, and one is disputed. On the old cases, which are no test of the changes, it grew the metal in 19 of the 24 that did (RPBE in 4, and rev-vdW-DF2 in 2 if every adsorbate crowds every other), and wrongly in 3 of the 11 that didn't. It was off by 78 K (16%; +58 K) in 18 lowest reported temperatures of growth, against 47 K for guessing, and by 267 K (50%; +255 K) in 8 of decomposition, or 126 K (24%; +37 K) with graphite, against 86 K. Temperatures outside 50 to 650 °C count as those ends, and without graphite 9 of the 15 precursors didn't decompose below 650 °C. Most of the processes that grew the metal burn the ligands of Ru, Rh or Ir, and none confirms the model's growth from a chloride, or of a silicide or an aluminide.", "Against the tabulated enthalpies of 26 whole reactions of 12 precursors (halides, carbonyls and RuO₄), for each molecule of precursor, the mean absolute error was 1.57 eV (47% of the mean size) in rev-vdW-DF2, 1.59 (47%) in r²SCAN+rVV10, 1.94 (57%) in optB88-vdW and 1.76 (52%) in RPBE. Every one was too far uphill in every method, so the methods' spread doesn't show this error. VASP repeated three of them in all but RPBE, and was a further 0.05 to 0.36 eV uphill (2% to 13% of the error). In rev-vdW-DF2, 93 differences between them of over 0.3 eV (5.1 on average) were 15% off, and 95% had the right sign. So rev-vdW-DF2 missed our pass mark (0.5 eV and 15%). For 3 that burn two precursors' ligands, the mean absolute error was 5.53 eV (8.9% of the mean size) in rev-vdW-DF2, 4.46 (7.1%) in r²SCAN+rVV10, 5.67 (9.1%) in optB88-vdW and 4.88 (7.8%) in RPBE. So rev-vdW-DF2 missed our pass mark (the same).", "Against 15 barriers of small molecules on Ru, Rh, Ir and NiAl, derived from measurements (three are those of functionals that match molecular beams, one of them RPBE), the mean absolute error was 0.41 eV (46% of the mean size) in rev-vdW-DF2, 0.50 (55%) in r²SCAN+rVV10, 0.35 (39%) in optB88-vdW and 0.16 (18%) in RPBE. On average rev-vdW-DF2 put the 7 from the gas 0.56 eV (77%) too low, the 5 splittings on the surface 0.29 eV (31%) too low and the 3 recombinations 0.28 eV (22%) too high. In rev-vdW-DF2, 29 differences between them of over 0.2 eV (0.87 on average) were 58% off, and 86% had the right sign. So rev-vdW-DF2 missed our pass mark (0.2 eV and 25%, with differences under 50% off and 85% right in sign). RPBE met it. Trends between faces are barely tested. No measured case had a halogen, a precursor or a large ligand, or was on Mo or a silicide.", "Against 9 binding energies of H, O and small molecules on Ru, Rh and Ir, derived from measurements, the mean absolute error was 0.33 eV (29% of the mean size) in rev-vdW-DF2, 0.49 (43%) in r²SCAN+rVV10, 0.33 (29%) in optB88-vdW and 0.29 (25%) in RPBE. In rev-vdW-DF2, all of them were too strong. RPBE's error is mostly that of NH₃ and two alkanes, which it binds too weakly or not at all. In rev-vdW-DF2, 7 differences between them of over 0.2 eV (0.61 on average) were 25% off, and 100% had the right sign. So rev-vdW-DF2 missed our pass mark (0.2 eV and 25%, with differences under 50% off and 85% right in sign). Trends between faces are barely tested. No measured case had a halogen, a precursor or a large ligand, or was on Mo or a compound."], "this_network": {"fragments": 103, "steps": {"with a saddle": 146, "with no saddle on their lowest proposed path": 1, "with an estimated top": 3}, "layers": 14}, "how_steps_are_given": "Each functional's list is the reaction energy and the barrier (electronic, in eV), and log10 of the rate constant per second at 200, 300 and 400 °C. All are for the bare face, and count from reactants that lie apart, so crowding changes them. A rate is the constant times each reactant's coverage, and a landing's is for one site at its dose's pressure. The bonds and the prefactor are rev-vdW-DF2's, and the prefactor goes with the electronic barrier at 300 °C. The lists of fastest steps rank only scissions, chosen transfers and desorption, and not additions or most other reverse steps, which may be faster.", "cycle": {"simulation": "rev-vdW-DF2's at 400 °C", "outcome": "no growth of Ir, with solid C favoured", "route": "A closed route for one unit of film, which doesn't run at any useful rate. It's pieced together from the commonest steps in any of that simulation's cycles, with a preference for taking up a co-reactant and for ordinary by-products.", "net": {"reaction": "Ir(cod)Cp(g) + 5/11 (CH3)3CNH2(g) → Ir(s) + 1.795 cod(g) + 5/11 HCN(g)", "electronic energy, and free energy at 200, 300 and 400 °C with each gas at 1 bar, in eV": {"rev-vdW-DF2": [0.64, -0.07, -0.22], "r²SCAN+rVV10": [0.79, 0.07, -0.07, -0.22], "optB88-vdW": [0.48, -0.23, -0.37, -0.52], "RPBE": [0.45, -0.26, -0.41, -0.55]}, "by_other_methods": {"about": "Enthalpy at 298 K, partly from measurement. The gases and the solid's free atoms are in each method, in Gaussians, with rev-vdW-DF2's vibrations. The atoms condense by their elements' measured enthalpies of sublimation (CRC Handbook, 2000), and a compound forms from its elements in rev-vdW-DF2. It has no spin–orbit coupling, whose lowering of a heavy atom would put deposition further downhill. No rate or simulation uses it. Against the tabulated enthalpies of 12 reductions of gaseous halides and oxides by H₂, the mean absolute error was 0.46 eV (20% of the mean size) in ωB97M-V, 0.55 (23%) in ωB97M(2) and 0.35 (15%) in CCSD(T). So ωB97M-V missed our pass mark (0.5 eV and 15%). On the 26 reactions by which the slabs' methods were checked, the mean absolute error was 0.72 eV (21% of the mean size) in ωB97M-V, 0.85 (25%) in ωB97M(2) and 0.32 (9.4%) in CCSD(T). On the 3 that burn ligands, the mean absolute error was 1.68 eV (2.7% of the mean size) in ωB97M-V, 1.68 (2.7%) in ωB97M(2) and 0.32 (2.1%) in CCSD(T) (on the 1 that gave a value). No scored case had Rh or Ir.", "enthalpy_at_25_°C_eV": {"CCSD(T)": 1.03, "ωB97M-V": 0.82, "ωB97M(2)": 1.68}}}, "doses": [{"dose": "Ir(cod)Cp", "sum": "Ir(cod)Cp(g) + 0.7954 CCH2CH2CCCHCHC* + 5/11 CH3C(C)C* + 45/22 H* → Ir(s) + 1.795 cod(g) + 5/11 CCHCHCHC* + 25/22 CCHCHC*", "steps": [{"step": "Ir(cod)Cp(g) → Ir(cod)(Cp)*", "rev-vdW-DF2": [-1.22, 0.0, 3.6, 3.6, 3.5], "r²SCAN+rVV10": [-1.56, 0.0, 3.6, 3.6, 3.5], "optB88-vdW": [-1.28, 0.0, 3.6, 3.6, 3.5], "RPBE": [0.5, 0.5, -6.6, -5.7, -4.9]}, {"step": "Ir(cod)(Cp)* → Ir(cyclo[CCHCHCHCH])(cod)* + H*", "rev-vdW-DF2": [-2.82, 0.0, 12.9, 12.8, 12.8], "r²SCAN+rVV10": [-3.14, 0.0, 13.0, 12.9, 12.9], "optB88-vdW": [-2.65, 0.01, 12.8, 12.8, 12.8], "RPBE": [-1.84, 0.04, 12.5, 12.5, 12.6], "bonds_at_the_saddle": "C–H 1.34 Å", "log10_prefactor": 12.9}, {"step": "Ir(cyclo[CCHCHCHCH])(cod)* → Ir(cod)* + cyclo[CCHCHCHCH]*", "rev-vdW-DF2": [0.53, 0.65, 6.7, 7.9, 8.7], "r²SCAN+rVV10": [0.52, 0.68, 6.4, 7.7, 8.5], "optB88-vdW": [0.52, 0.54, 7.9, 8.8, 9.5], "RPBE": [0.31, 0.46, 8.7, 9.6, 10.1], "bonds_at_the_saddle": "Ir–C 2.81 Å", "log10_prefactor": 13.6}, {"step": "Ir(cod)* → Ir(cyclo[CCH2CH2CHCHCH2CH2CH])* + H*", "rev-vdW-DF2": [-0.17, 0.68, 6.3, 7.3, 8.0], "r²SCAN+rVV10": [-0.32, 0.57, 7.5, 8.2, 8.8], "optB88-vdW": [-0.05, 0.84, 4.6, 5.8, 6.7], "RPBE": [0.31, 1.16, 1.1, 3.0, 4.3], "bonds_at_the_saddle": "C–H 1.44 Å", "log10_prefactor": 13.2}, {"step": "Ir(cyclo[CCH2CH2CHCHCH2CH2CH])* → Ir* + cyclo[CCH2CH2CHCHCH2CH2CH]*", "note": "Its top is the highest of several saddles.", "rev-vdW-DF2": [1.13, 1.83, -5.1, -1.8, 0.5], "r²SCAN+rVV10": [1.2, 1.95, -6.4, -2.9, -0.4], "optB88-vdW": [1.15, 1.72, -4.0, -0.9, 1.3], "RPBE": [1.54, 1.99, -6.8, -3.2, -0.7], "bonds_at_the_saddle": "Ir–C 2.68 Å", "log10_prefactor": 14.2}, {"step": "cyclo[CCHCHCHCH]* → CHCHCHCHC*", "rev-vdW-DF2": [-0.77, 0.88, 4.1, 5.6, 6.8], "r²SCAN+rVV10": [-0.87, 0.86, 4.3, 5.9, 7.0], "optB88-vdW": [-0.73, 0.92, 3.6, 5.3, 6.5], "RPBE": [-0.75, 0.9, 3.9, 5.5, 6.7], "bonds_at_the_saddle": "C–C 2.00 Å", "log10_prefactor": 13.4}, {"step": "CHCHCHCHC* → CCHCHCHC* + H*", "rev-vdW-DF2": [-0.17, 0.52, 9.1, 9.9, 10.5], "r²SCAN+rVV10": [-0.21, 0.49, 9.4, 10.2, 10.7], "optB88-vdW": [-0.2, 0.55, 8.8, 9.7, 10.3], "RPBE": [-0.25, 0.49, 9.4, 10.1, 10.7], "bonds_at_the_saddle": "C–H 1.32 Å", "log10_prefactor": 14.4}, {"step": "CCHCHCHC* → CHCHCHC* + C*", "times": "6/11", "rev-vdW-DF2": [0.59, 1.66, -4.9, -1.9, 0.2], "r²SCAN+rVV10": [0.45, 1.64, -4.8, -1.8, 0.3], "optB88-vdW": [0.71, 1.67, -5.1, -2.1, 0.1], "RPBE": [0.73, 1.72, -5.6, -2.5, -0.3], "bonds_at_the_saddle": "C–C 2.58 Å", "log10_prefactor": 12.6}, {"step": "CH3C(C)C* → CH3CC* + C*", "times": "5/11", "rev-vdW-DF2": [0.09, 1.1, 2.5, 4.4, 5.9], "r²SCAN+rVV10": [-0.06, 1.11, 2.4, 4.4, 5.8], "optB88-vdW": [0.1, 1.1, 2.5, 4.4, 5.9], "RPBE": [0.11, 1.12, 2.3, 4.3, 5.7], "bonds_at_the_saddle": "C–C 2.18 Å", "log10_prefactor": 14.1}, {"step": "CHCHCHC* → CCHCHC* + H*", "times": "6/11", "rev-vdW-DF2": [-0.28, 0.32, 11.0, 11.4, 11.7], "r²SCAN+rVV10": [0.27, 11.6, 11.9, 12.1], "optB88-vdW": [-0.21, 0.43, 9.9, 10.5, 11.0], "RPBE": [-0.22, 0.39, 10.3, 10.8, 11.2], "bonds_at_the_saddle": "C–H 1.46 Å", "log10_prefactor": 14.3}, {"step": "CH3CC* → CH3C* + C*", "times": "5/11", "rev-vdW-DF2": [-0.75, 0.71, 5.7, 6.9, 7.8], "r²SCAN+rVV10": [-0.83, 0.73, 5.4, 6.7, 7.6], "optB88-vdW": [-0.71, 0.77, 5.0, 6.4, 7.3], "RPBE": [-0.67, 0.77, 5.1, 6.4, 7.4], "bonds_at_the_saddle": "C–C 1.92 Å", "log10_prefactor": 13.1}, {"step": "CH3C* → CH2C* + H*", "times": "5/11", "rev-vdW-DF2": [0.2, 0.93, 3.9, 5.5, 6.6], "r²SCAN+rVV10": [0.08, 0.85, 4.8, 6.2, 7.1], "optB88-vdW": [0.26, 1.02, 3.0, 4.7, 5.9], "RPBE": [1.09, 2.2, 4.1, 5.4], "bonds_at_the_saddle": "C–H 1.57 Å", "log10_prefactor": 13.6}, {"step": "2 CH2C* → CCH2CH2C*", "times": "5/22", "rev-vdW-DF2": [-0.07, 1.47, -1.2, 1.4, 3.3], "r²SCAN+rVV10": [0.09, 1.73, -4.1, -0.9, 1.3], "optB88-vdW": [-0.09, 1.39, -0.4, 2.1, 3.9], "RPBE": [-0.15, 1.42, -0.7, 1.9, 3.7], "bonds_at_the_saddle": "C–C 2.67 Å", "log10_prefactor": 14.3}, {"step": "CCH2CH2C* → CCH2CHC* + H*", "times": "5/22", "rev-vdW-DF2": [0.28, 0.99, 3.7, 5.4, 6.5], "r²SCAN+rVV10": [0.16, 0.93, 4.4, 5.9, 6.9], "optB88-vdW": [0.35, 1.08, 2.8, 4.6, 5.9], "RPBE": [0.43, 1.15, 2.1, 4.0, 5.3], "bonds_at_the_saddle": "C–H 1.63 Å", "log10_prefactor": 14.1}, {"step": "CCH2CHC* → CCHCHC* + H*", "times": "5/22", "rev-vdW-DF2": [-0.14, 0.8, 5.8, 7.1, 8.0], "r²SCAN+rVV10": [-0.23, 0.75, 6.4, 7.6, 8.4], "optB88-vdW": [-0.08, 0.9, 4.8, 6.2, 7.3], "RPBE": [-0.02, 0.93, 4.5, 6.0, 7.0], "bonds_at_the_saddle": "C–H 1.47 Å", "log10_prefactor": 14.1}, {"step": "CCH2CH2CCCHCHC* + H* → CCH2CH2CCCH2CHC*", "times": "0.7954", "rev-vdW-DF2": [-0.07, 1.02, 2.4, 4.2, 5.5], "r²SCAN+rVV10": [-0.11, 1.1, 1.6, 3.5, 4.9], "optB88-vdW": [-0.02, 1.09, 1.7, 3.6, 5.0], "RPBE": [-0.02, 1.1, 1.6, 3.5, 4.9], "bonds_at_the_saddle": "C–H 1.46 Å", "log10_prefactor": 13.2}, {"step": "CCH2CH2CCCH2CHC* → cyclo[CCCH2CH2CCCH2CH]*", "times": "0.7954", "rev-vdW-DF2": [0.8, 1.83, -6.3, -2.9, -0.5], "r²SCAN+rVV10": [0.93, 1.94, -7.5, -3.9, -1.4], "optB88-vdW": [0.78, 1.85, -6.5, -3.1, -0.7], "RPBE": [0.93, 1.95, -7.6, -4.0, -1.5], "bonds_at_the_saddle": "C–C 1.93 Å", "log10_prefactor": 13.2}, {"step": "cyclo[CCCH2CH2CCCH2CH]* + H* → cyclo[CCCH2CH2CCHCH2CH]*", "times": "0.7954", "rev-vdW-DF2": [0.07, 0.76, 4.8, 6.2, 7.2], "r²SCAN+rVV10": [0.18, 0.8, 4.3, 5.8, 6.8], "optB88-vdW": [0.02, 0.79, 4.5, 5.9, 6.9], "RPBE": [0.04, 0.78, 4.6, 6.1, 7.0], "bonds_at_the_saddle": "C–H 1.39 Å", "log10_prefactor": 12.9}, {"step": "cyclo[CCCH2CH2CCHCH2CH]* + H* → cyclo[CCH2CH2CHCCHCH2CH]*", "times": "0.7954", "rev-vdW-DF2": [0.29, 0.61, 6.3, 7.5, 8.2], "r²SCAN+rVV10": [0.42, 0.63, 6.1, 7.3, 8.1], "optB88-vdW": [0.24, 0.65, 6.0, 7.2, 8.0], "RPBE": [0.27, 0.63, 6.2, 7.4, 8.2], "bonds_at_the_saddle": "C–H 1.46 Å", "log10_prefactor": 12.9}, {"step": "cyclo[CCH2CH2CHCCHCH2CH]* + H* → cyclo[CCH2CH2CHCCH2CH2CH]*", "times": "0.7954", "rev-vdW-DF2": [0.38, 0.71, 5.3, 6.6, 7.6], "r²SCAN+rVV10": [0.43, 0.73, 5.0, 6.4, 7.4], "optB88-vdW": [0.33, 0.74, 5.0, 6.3, 7.3], "RPBE": [0.3, 0.7, 5.3, 6.7, 7.6], "bonds_at_the_saddle": "C–H 1.51 Å", "log10_prefactor": 12.8}, {"step": "cyclo[CCH2CH2CHCCH2CH2CH]* + H* → cyclo[CCH2CH2CHCHCH2CH2CH]*", "times": "0.7954", "rev-vdW-DF2": [0.47, 0.61, 6.0, 7.1, 8.0], "r²SCAN+rVV10": [0.57, 0.63, 5.3, 6.7, 7.7], "optB88-vdW": [0.37, 0.62, 5.8, 7.0, 7.9], "RPBE": [0.28, 0.58, 6.3, 7.4, 8.2], "bonds_at_the_saddle": "C–H 1.40 Å", "log10_prefactor": 12.5}, {"step": "cyclo[CCH2CH2CHCHCH2CH2CH]* + H* → cod*", "times": "1.795", "rev-vdW-DF2": [0.43, 0.55, 6.8, 7.9, 8.6], "r²SCAN+rVV10": [0.46, 0.55, 6.9, 7.9, 8.6], "optB88-vdW": [0.35, 0.6, 6.4, 7.5, 8.3], "RPBE": [0.35, 0.57, 6.6, 7.7, 8.4], "bonds_at_the_saddle": "C–H 1.46 Å", "log10_prefactor": 12.7}, {"step": "cod* → cod(g)", "times": "1.795", "rev-vdW-DF2": [2.07, 2.07, -2.9, 0.9, 3.6], "r²SCAN+rVV10": [2.54, 2.54, -7.9, -3.2, 0.1], "optB88-vdW": [1.95, 1.95, -1.6, 2.0, 4.5], "RPBE": [-0.05, 0.0, 13.0, 13.1, 13.1], "log10_prefactor": 19.2}, {"step": "C* + H* → CH*", "times": "8/11", "rev-vdW-DF2": [-0.47, 0.63, 6.5, 7.6, 8.4], "r²SCAN+rVV10": [-0.37, 0.68, 6.0, 7.2, 8.1], "optB88-vdW": [-0.5, 0.66, 6.2, 7.3, 8.2], "RPBE": [-0.54, 0.62, 6.6, 7.7, 8.5], "bonds_at_the_saddle": "C–H 1.53 Å", "log10_prefactor": 13.2}, {"step": "CH* + C* → CHC*", "times": "4/11", "rev-vdW-DF2": [0.72, 1.44, -2.3, 0.4, 2.3], "r²SCAN+rVV10": [0.79, 1.53, -3.2, -0.4, 1.6], "optB88-vdW": [0.68, 1.41, -2.0, 0.6, 2.5], "RPBE": [0.65, 1.41, -2.0, 0.7, 2.5], "bonds_at_the_saddle": "C–C 2.29 Å", "log10_prefactor": 13.0}, {"step": "CHC* + CH* → CHCHC*", "times": "4/11", "rev-vdW-DF2": [0.0, 1.27, -0.5, 1.8, 3.4], "r²SCAN+rVV10": [0.08, 1.4, -1.9, 0.7, 2.5], "optB88-vdW": [-0.05, 1.25, -0.3, 2.0, 3.6], "RPBE": [-0.01, 1.27, -0.6, 1.8, 3.4], "bonds_at_the_saddle": "C–C 2.00 Å", "log10_prefactor": 13.0}, {"step": "CHCHC* + C* → CCHCHC*", "times": "4/11", "rev-vdW-DF2": [-0.53, 1.12, 1.2, 3.2, 4.7], "r²SCAN+rVV10": [-0.42, 1.27, -0.4, 1.9, 3.6], "optB88-vdW": [-0.54, 1.12, 1.2, 3.3, 4.7], "RPBE": [-0.57, 1.12, 1.2, 3.3, 4.7], "bonds_at_the_saddle": "C–C 2.13 Å", "log10_prefactor": 13.1}, {"step": "Ir* → Ir(s)", "reaction_energy_eV": {"rev-vdW-DF2": -1.83, "r²SCAN+rVV10": -1.93, "optB88-vdW": -1.73, "RPBE": -1.72}}]}, {"dose": "(CH3)3CNH2", "sum": "5/11 (CH3)3CNH2(g) + 5/11 CCHCHCHC* + 25/22 CCHCHC* → 0.7954 CCH2CH2CCCHCHC* + 5/11 CH3C(C)C* + 5/11 HCN(g) + 45/22 H*", "steps": [{"step": "(CH3)3CNH2(g) → (CH3)3CNH2*", "times": "5/11", "rev-vdW-DF2": [-1.57, 0.0, 5.0, 4.9, 4.9], "r²SCAN+rVV10": [-1.83, 0.0, 5.0, 4.9, 4.9], "optB88-vdW": [-1.62, 0.0, 5.0, 4.9, 4.9], "RPBE": [-0.43, 0.0, 4.1, 3.5, 3.2]}, {"step": "(CH3)3CNH2* → CH3C(CH2)(CH3)NH2* + H*", "times": "5/11", "rev-vdW-DF2": [-0.23, 0.63, 7.0, 8.0, 8.7], "r²SCAN+rVV10": [-0.35, 0.56, 7.8, 8.6, 9.2], "optB88-vdW": [-0.16, 0.75, 5.7, 6.9, 7.8], "RPBE": [0.06, 0.9, 4.2, 5.7, 6.7], "bonds_at_the_saddle": "C–H 1.48 Å", "log10_prefactor": 13.5}, {"step": "CH3C(CH2)(CH3)NH2* → CH3C(CH)(CH3)NH2* + H*", "times": "5/11", "rev-vdW-DF2": [-0.25, 0.37, 10.0, 10.5, 10.9], "r²SCAN+rVV10": [-0.32, 0.31, 10.6, 11.0, 11.3], "optB88-vdW": [-0.17, 0.47, 8.9, 9.6, 10.1], "RPBE": [-0.16, 0.46, 8.9, 9.7, 10.2], "bonds_at_the_saddle": "C–H 1.47 Å", "log10_prefactor": 13.7}, {"step": "CH3C(CH)(CH3)NH2* → CH3C(C)(CH3)NH2* + H*", "times": "5/11", "rev-vdW-DF2": [-0.16, 0.48, 9.4, 10.1, 10.6], "r²SCAN+rVV10": [-0.24, 0.44, 9.9, 10.5, 11.0], "optB88-vdW": [-0.09, 0.55, 8.7, 9.5, 10.1], "RPBE": [-0.1, 0.55, 8.7, 9.5, 10.1], "bonds_at_the_saddle": "C–H 1.50 Å", "log10_prefactor": 14.3}, {"step": "CH3C(C)(CH3)NH2* → CH3C(C)CH3* + NH2*", "times": "5/11", "rev-vdW-DF2": [-0.23, 0.98, 5.4, 7.0, 8.2], "r²SCAN+rVV10": [-0.32, 1.09, 4.2, 6.0, 7.4], "optB88-vdW": [-0.21, 0.89, 6.3, 7.8, 8.9], "RPBE": [-0.14, 0.89, 6.3, 7.8, 8.9], "bonds_at_the_saddle": "C–N 2.55 Å", "log10_prefactor": 15.6}, {"step": "CCHCHCHC* → CHCHCHC* + C*", "times": "5/11", "values": "as above"}, {"step": "CH3C(C)CH3* → CH3C(C)CH2* + H*", "times": "5/11", "rev-vdW-DF2": [-0.01, 0.75, 5.8, 7.0, 7.9], "r²SCAN+rVV10": [-0.07, 0.71, 6.2, 7.3, 8.1], "optB88-vdW": [0.05, 0.85, 4.7, 6.1, 7.1], "RPBE": [0.14, 0.89, 4.3, 5.7, 6.8], "bonds_at_the_saddle": "C–H 1.47 Å", "log10_prefactor": 13.6}, {"step": "CH3C(C)CH2* → CH3C(C)CH* + H*", "times": "5/11", "rev-vdW-DF2": [0.07, 0.68, 7.1, 8.2, 9.0], "r²SCAN+rVV10": [-0.04, 0.6, 7.9, 8.9, 9.5], "optB88-vdW": [0.15, 0.79, 5.9, 7.2, 8.1], "RPBE": [0.13, 0.74, 6.5, 7.7, 8.5], "bonds_at_the_saddle": "C–H 1.46 Å", "log10_prefactor": 14.2}, {"step": "CH3C(C)CH* → CH3C(C)C* + H*", "times": "5/11", "rev-vdW-DF2": [0.35, 0.85, 5.3, 6.7, 7.7], "r²SCAN+rVV10": [0.31, 0.83, 5.5, 6.9, 7.8], "optB88-vdW": [0.4, 0.94, 4.4, 5.9, 7.0], "RPBE": [0.4, 0.92, 4.6, 6.1, 7.1], "bonds_at_the_saddle": "C–H 1.54 Å", "log10_prefactor": 14.2}, {"step": "CHCHCHC* → CCHCHC* + H*", "times": "5/11", "values": "as above"}, {"step": "NH2* → NH* + H*", "times": "5/11", "rev-vdW-DF2": [-0.21, 1.04, 3.8, 5.5, 6.6], "r²SCAN+rVV10": [-0.25, 1.05, 3.7, 5.4, 6.6], "optB88-vdW": [-0.19, 1.1, 3.2, 5.0, 6.2], "RPBE": [-0.15, 1.13, 2.9, 4.7, 6.0], "bonds_at_the_saddle": "N–H 1.36 Å", "log10_prefactor": 14.6}, {"step": "NH* → H* + N*", "times": "5/11", "rev-vdW-DF2": [0.21, 1.19, 2.1, 4.1, 5.5], "r²SCAN+rVV10": [0.14, 1.21, 2.0, 4.0, 5.4], "optB88-vdW": [0.23, 1.24, 1.6, 3.7, 5.1], "RPBE": [0.23, 1.2, 2.1, 4.1, 5.5], "bonds_at_the_saddle": "N–H 1.41 Å", "log10_prefactor": 14.6}, {"step": "CCHCHC* + H* → CCH2CHC*", "times": "0.7954", "rev-vdW-DF2": [0.14, 0.94, 3.0, 4.7, 5.9], "r²SCAN+rVV10": [0.23, 0.98, 2.5, 4.3, 5.5], "optB88-vdW": [0.08, 0.98, 2.5, 4.3, 5.6], "RPBE": [0.02, 0.95, 2.8, 4.6, 5.8], "bonds_at_the_saddle": "C–H 1.47 Å", "log10_prefactor": 12.9}, {"step": "CCH2CHC* + H* → CCH2CH2C*", "times": "0.7954", "rev-vdW-DF2": [-0.28, 0.71, 5.5, 6.8, 7.7], "r²SCAN+rVV10": [-0.16, 0.78, 4.9, 6.3, 7.2], "optB88-vdW": [-0.35, 0.73, 5.4, 6.7, 7.6], "RPBE": [-0.43, 0.72, 5.5, 6.8, 7.7], "bonds_at_the_saddle": "C–H 1.63 Å", "log10_prefactor": 13.1}, {"step": "CCH2CH2C* + CCHCHC* → CCH2CH2CCCHCHC*", "times": "0.7954", "rev-vdW-DF2": [0.35, 1.89, -6.7, -3.2, -0.7], "r²SCAN+rVV10": [0.51, 2.12, -9.2, -5.3, -2.5], "optB88-vdW": [0.17, 1.77, -5.5, -2.2, 0.1], "RPBE": [0.23, 1.82, -6.0, -2.6, -0.3], "bonds_at_the_saddle": "C–C 1.94 Å", "log10_prefactor": 13.4}, {"step": "C* + H* → CH*", "times": "5/11", "values": "as above"}, {"step": "CH* + N* → HCN*", "times": "5/11", "rev-vdW-DF2": [0.89, 1.75, -5.2, -1.9, 0.4], "r²SCAN+rVV10": [0.99, 1.85, -6.3, -2.8, -0.4], "optB88-vdW": [0.82, 1.75, -5.2, -2.0, 0.3], "RPBE": [0.8, 1.7, -4.7, -1.5, 0.7], "bonds_at_the_saddle": "C–N 1.71 Å", "log10_prefactor": 13.5}, {"step": "HCN* → HCN(g)", "times": "5/11", "rev-vdW-DF2": [1.42, 1.42, 2.4, 5.0, 6.7], "r²SCAN+rVV10": [1.67, 1.67, -0.2, 2.8, 4.9], "optB88-vdW": [1.27, 1.27, 3.9, 6.2, 7.8], "RPBE": [0.67, 0.67, 10.3, 11.5, 12.3], "log10_prefactor": 17.4}]}]}, "competing_reactions": {"fastest_steps_of_each_reactant_and_ligand": {"Ir(cod)(Cp)*": [{"step": "Ir(cod)(Cp)* → Ir(cyclo[CCHCHCHCH])(cod)* + H*", "values": "as above"}, {"step": "Ir(cod)(Cp)* → Ir(cyclo[CCH2CH2CHCHCH2CH2CH])(Cp)* + H*", "rev-vdW-DF2": [-2.67, 9.7, 10.1, 10.4], "r²SCAN+rVV10": [-3.0, 0.2, 11.5, 11.6, 11.6], "optB88-vdW": [-2.5, 0.62, 7.0, 7.9, 8.5], "RPBE": [-1.42, 1.46, -2.0, 0.5, 2.2], "bonds_at_the_saddle": "C–H 1.35 Å", "log10_prefactor": 13.3}, {"step": "Ir(cod)(Cp)* → Ir(cod)Cp(g)", "rev-vdW-DF2": [1.22, 1.22, 4.9, 7.2, 8.8], "r²SCAN+rVV10": [1.56, 1.56, 1.3, 4.2, 6.2], "optB88-vdW": [1.28, 1.28, 4.2, 6.6, 8.3], "RPBE": [-0.5, 0.0, 13.0, 13.1, 13.1], "log10_prefactor": 17.9}], "(CH3)3CNH2*": [{"step": "(CH3)3CNH2* → CH3C(CH2)(CH3)NH2* + H*", "values": "as above"}, {"step": "(CH3)3CNH2* → (CH3)3CNH2(g)", "rev-vdW-DF2": [1.57, 1.57, 1.7, 4.4, 6.3], "r²SCAN+rVV10": [1.83, 1.83, -1.1, 2.1, 4.4], "optB88-vdW": [1.62, 1.62, 1.2, 4.0, 6.0], "RPBE": [0.43, 0.43, 13.0, 13.1, 13.1], "log10_prefactor": 18.2}], "cod*": [{"step": "cod* → cyclo[CCH2CH2CHCHCH2CH2CH]* + H*", "rev-vdW-DF2": [-0.43, 0.13, 12.6, 12.6, 12.6], "r²SCAN+rVV10": [-0.46, 0.09, 13.0, 12.9, 12.9], "optB88-vdW": [-0.35, 0.25, 11.3, 11.5, 11.7], "RPBE": [-0.35, 0.22, 11.5, 11.8, 11.9], "bonds_at_the_saddle": "C–H 1.46 Å", "log10_prefactor": 13.7}, {"step": "cod* → cod(g)", "values": "as above"}], "(Cp)*": [{"step": "(Cp)* → cyclo[CCHCHCHCH]* + H*", "rev-vdW-DF2": [0.6, 1.15, 2.8, 4.7, 6.0], "r²SCAN+rVV10": [0.56, 1.15, 2.8, 4.7, 6.0], "optB88-vdW": [0.66, 1.21, 2.1, 4.1, 5.6], "RPBE": [0.68, 1.21, 2.2, 4.2, 5.6], "bonds_at_the_saddle": "C–H 1.57 Å", "log10_prefactor": 14.8}, {"step": "(Cp)* → CHCHCHCHCH*", "rev-vdW-DF2": [0.11, 1.13, 1.6, 3.7, 5.1], "r²SCAN+rVV10": [0.09, 1.17, 1.3, 3.4, 4.8], "optB88-vdW": [0.15, 1.19, 1.0, 3.2, 4.7], "RPBE": [0.19, 1.21, 0.9, 3.0, 4.5], "bonds_at_the_saddle": "C–C 2.02 Å", "log10_prefactor": 13.6}]}, "the_precursor_alone": {"about": "One dose and purge of the precursor on the clean face at 400 °C, in rev-vdW-DF2's simulation.", "gases_given_off_less_taken_up_per_nm2": {"H2(g)": 7.1, "Ir(cod)Cp(g)": -1.4}, "left_on_each_nm2": {"CCHCHC*": 2.6, "CCHCHCHC*": 1.4, "CCH2CH2CCCHCHC*": 0.14}, "one_of_its_routes": "Ir(cod)Cp(g) → Ir(s) + CCHCHCHC* + 2 CCHCHC* + 5 H2(g)", "steps": [{"step": "Ir(cod)Cp(g) → Ir(cod)(Cp)*", "values": "as above"}, {"step": "Ir(cod)(Cp)* → Ir(cyclo[CCHCHCHCH])(cod)* + H*", "values": "as above"}, {"step": "Ir(cyclo[CCHCHCHCH])(cod)* → Ir(cod)* + cyclo[CCHCHCHCH]*", "values": "as above"}, {"step": "Ir(cod)* → Ir(cyclo[CCH2CH2CHCHCH2CH2CH])* + H*", "values": "as above"}, {"step": "Ir(cyclo[CCH2CH2CHCHCH2CH2CH])* → Ir* + cyclo[CCH2CH2CHCHCH2CH2CH]*", "values": "as above"}, {"step": "cyclo[CCH2CH2CHCHCH2CH2CH]* → cyclo[CCH2CH2CHCCH2CH2CH]* + H*", "rev-vdW-DF2": [-0.47, 0.14, 12.6, 12.7, 12.7], "r²SCAN+rVV10": [-0.57, 0.07, 13.0, 13.1, 13.1], "optB88-vdW": [-0.37, 0.25, 11.4, 11.7, 11.8], "RPBE": [-0.28, 0.3, 10.9, 11.2, 11.5], "bonds_at_the_saddle": "C–H 1.40 Å", "log10_prefactor": 13.9}, {"step": "cyclo[CCH2CH2CHCCH2CH2CH]* → cyclo[CCH2CH2CHCCHCH2CH]* + H*", "rev-vdW-DF2": [-0.38, 0.32, 10.5, 11.0, 11.3], "r²SCAN+rVV10": [-0.43, 0.3, 10.7, 11.1, 11.4], "optB88-vdW": [-0.33, 0.41, 9.6, 10.2, 10.7], "RPBE": [-0.3, 0.4, 9.7, 10.3, 10.7], "bonds_at_the_saddle": "C–H 1.51 Å", "log10_prefactor": 13.8}, {"step": "cyclo[CCH2CH2CHCCHCH2CH]* → cyclo[CCCH2CH2CCHCH2CH]* + H*", "rev-vdW-DF2": [-0.29, 0.32, 10.6, 11.1, 11.4], "r²SCAN+rVV10": [-0.42, 0.21, 11.7, 12.0, 12.2], "optB88-vdW": [-0.24, 0.41, 9.7, 10.3, 10.8], "RPBE": [-0.27, 10.2, 10.8, 11.2], "bonds_at_the_saddle": "C–H 1.46 Å", "log10_prefactor": 13.9}, {"step": "cyclo[CCCH2CH2CCHCH2CH]* → cyclo[CCCH2CH2CCCH2CH]* + H*", "rev-vdW-DF2": [-0.07, 0.69, 6.9, 8.0, 8.8], "r²SCAN+rVV10": [-0.18, 0.62, 7.6, 8.6, 9.3], "optB88-vdW": [-0.02, 0.77, 6.0, 7.3, 8.2], "RPBE": [-0.04, 0.74, 6.3, 7.5, 8.4], "bonds_at_the_saddle": "C–H 1.39 Å", "log10_prefactor": 14.0}, {"step": "cyclo[CCCH2CH2CCCH2CH]* → CCH2CH2CCCH2CHC*", "rev-vdW-DF2": [-0.8, 1.03, 2.8, 4.6, 5.9], "r²SCAN+rVV10": [-0.93, 1.01, 2.9, 4.7, 6.0], "optB88-vdW": [-0.78, 1.07, 2.3, 4.3, 5.6], "RPBE": [-0.93, 1.03, 2.8, 4.6, 5.9], "bonds_at_the_saddle": "C–C 1.93 Å", "log10_prefactor": 13.6}, {"step": "CCH2CH2CCCH2CHC* → CCH2CH2CCCHCHC* + H*", "rev-vdW-DF2": [0.07, 1.09, 3.6, 5.4, 6.6], "r²SCAN+rVV10": [0.11, 1.2, 2.4, 4.3, 5.7], "optB88-vdW": [0.02, 1.11, 3.4, 5.1, 6.4], "RPBE": [0.02, 1.12, 3.2, 5.0, 6.3], "bonds_at_the_saddle": "C–H 1.46 Å", "log10_prefactor": 14.9}, {"step": "CCH2CH2CCCHCHC* → CCH2CH2C* + CCHCHC*", "rev-vdW-DF2": [-0.35, 1.54, -2.4, 0.3, 2.3], "r²SCAN+rVV10": [-0.51, 1.61, -3.2, -0.3, 1.7], "optB88-vdW": [-0.17, 1.6, -3.1, -0.3, 1.8], "RPBE": [-0.23, 1.59, -3.0, -0.1, 1.9], "bonds_at_the_saddle": "C–C 1.94 Å", "log10_prefactor": 13.9}, {"step": "cyclo[CCHCHCHCH]* → CHCHCHCHC*", "values": "as above"}, {"step": "CHCHCHCHC* → CCHCHCHC* + H*", "values": "as above"}, {"step": "CCH2CH2C* → CCH2CHC* + H*", "values": "as above"}, {"step": "CCH2CHC* → CCHCHC* + H*", "values": "as above"}, {"step": "2 H* → H2*", "times": "5", "rev-vdW-DF2": [0.96, 1.01, 4.0, 6.0, 7.3], "r²SCAN+rVV10": [1.18, 1.19, 2.2, 4.4, 6.0], "optB88-vdW": [0.88, 0.95, 4.7, 6.5, 7.8], "RPBE": [0.77, 0.93, 4.9, 6.7, 7.9], "bonds_at_the_saddle": "H–H 0.76 Å", "log10_prefactor": 14.9}, {"step": "H2* → H2(g)", "times": "5", "rev-vdW-DF2": [0.05, 0.05, 11.1, 11.0, 11.0], "r²SCAN+rVV10": [0.06, 0.06, 11.0, 10.9, 10.9], "optB88-vdW": [0.06, 0.06, 11.0, 10.9, 10.9], "RPBE": [-0.02, 0.0, 11.8, 11.6, 11.5], "log10_prefactor": 11.4}, {"step": "Ir* → Ir(s)", "values": "as above"}]}, "by_thermodynamics": {"about": "Each reactant's most favourable overall reaction by itself or with the film, whatever its rate, among the calculated solids and this network's gases, by rev-vdW-DF2's free energy at 300 °C.", "Ir(cod)Cp": {"reaction": "Ir(cod)Cp(g) → Ir(s) + 35/4 C(s) + 17/4 CH4(g)", "electronic energy, and free energy at 200, 300 and 400 °C with each gas at 1 bar, in eV": {"rev-vdW-DF2": [-5.72, -8.02, -8.45, -8.87], "r²SCAN+rVV10": [-5.9, -8.21, -8.64, -9.05], "optB88-vdW": [-5.9, -8.2, -8.63, -9.05], "RPBE": [-4.98, -7.28, -7.71, -8.12]}, "agreement": "The functionals agree on the sign at 300 °C, where they differ by up to 0.93 eV, or 11% of its mean size."}, "(CH3)3CNH2": {"reaction": "(CH3)3CNH2(g) → 5/4 C(s) + 1/2 N2(g) + 11/4 CH4(g)", "electronic energy, and free energy at 200, 300 and 400 °C with each gas at 1 bar, in eV": {"rev-vdW-DF2": [-0.53, -2.19, -2.48, -2.77], "r²SCAN+rVV10": [-0.49, -2.15, -2.44, -2.73], "optB88-vdW": [-0.62, -2.29, -2.58, -2.87], "RPBE": [-0.92, -2.58, -2.88, -3.17]}, "agreement": "The functionals agree on the sign at 300 °C, where they differ by up to 0.44 eV, or 17% of its mean size."}}, "decomposition_in_the_gas": {"method": "Single points in Gaussian bases in our DFT code, on PBE0-D3(BJ) structures, for the single steps that a search with the learned potential OrbMol-v2 found likeliest. Saddles have transition-state theory's rates, and bonds that break without one a ceiling, from rejoining at every collision. The rates are for 10 Pa of the vapour in 100 Pa of N2, and are forward ones alone, so less is lost where the products rejoin. Surfaces, chains and routes of several steps aren't counted, and can be far faster. Against 5 measured rates of silanes' and aluminium alkyls' eliminations at high pressure, the rates were off by a mean factor of 18.1 in ωB97M-V, 19.8 in PBE0-D3(BJ) and 86.0 in r²SCAN-D4. As free-energy barriers, in ωB97M-V, 8 differences between them of over 0.2 eV (0.68 on average) were 29% off, and 100% had the right sign. So ωB97M-V missed our pass mark (tenfold, with differences under 50% off and 85% right in sign). No transition metal's rate was checked, nor the slowing at low pressure. These rates aren't in the simulation.", "Ir(cod)Cp": {"fastest_at_400_°C": "Ir(cod)Cp → Ir(cyclo[CH2CH2CHCHCH2CHCHCH])Cp + H", "doubts": ["A cyclic diene can pass its hydrogens to the metal and on to another ligand, or lose them as H2, in several steps, which the total lacks."], "log10 of a ceiling on the calculated channels' forward rate per second at 200, 300 and 400 °C": {"ωB97M-V": [-25.0, -17.6, -12.3], "PBE0-D3(BJ)": [-23.2, -16.1, -11.0], "r²SCAN-D4": [-22.3, -15.3, -10.4], "ωB97M(2)": [-25.1, -17.7, -12.4]}}, "(CH3)3CNH2": {"fastest_at_400_°C": "(CH3)3CNH2 → CH3C(CH3)NH2 + CH3", "log10 of a ceiling on the calculated channels' forward rate per second at 200, 300 and 400 °C": {"ωB97M-V": [-17.9, -11.6, -7.0], "PBE0-D3(BJ)": [-16.1, -9.9, -5.6], "r²SCAN-D4": [-13.8, -7.9, -3.9], "ωB97M(2)": [-18.6, -12.3, -7.6], "CCSD(T)": [-18.3, -11.8, -7.1]}}}}, "simulated_growth": {"about": "Simulated every 25 °C. Growth is the metal's atoms a nm² in the last cycle, and counts from 0.15. It's unlimited, as in chemical vapour deposition, if it's over 30 or if a dose of the precursor by itself still deposits over a quarter as much after 200 to 1,900 s of it, on the shared steps, which lack any traps or routes that this cycle's add. That deposit may then still be changing, by tenfold or more. What one reactant deposits otherwise is named at about that share, and etching is a net loss of the metal. Such rates assume an endless supply of gas. Self-limited growth needn't be saturated, since the cycle may clear the residues that stop a reactant by itself. A window is where growth is self-limited, the metal's share of the deposit is within 9 at.% of the film's, the precursor doesn't go on depositing with its residues, and no foreign solid is named. One is named only if it's favoured at the end of every dose (in unlimited growth, of the precursor's), among the elements and the incomplete set of compounds, nearly all binary, that were calculated. The face also has to hold over one atom a nm² of each of its foreign elements, even if only in whole ligands, so a solid may be favoured within a window too. Of several, the one that gains most for each of its atoms is named, though another may be more stable. All four functionals put every checked deposition from a halide, a carbonyl or RuO4 too far uphill, by about half of its enthalpy's mean size, so a lack of growth, or etching, may be false even where they agree.", "doubt": "The precursor's carbon has no sink in the model's main runs, so any that stays shuts the face, and limits the growth by assumption. A lack of deposition by the precursor alone, or a window's upper end, is therefore no sign that it's stable. In the other limit, if its carbon can also become graphite with no barrier, which may be too easy, the precursor alone first goes on depositing at 450 °C in rev-vdW-DF2. Only bare C atoms and chains become graphite, so any other fragments can jam the face, and delay that by over 100 K.", "rev-vdW-DF2": {"outcomes": {"50 to 650 °C": "no growth of Ir, with solid C favoured"}, "°C": [100, 150, 200, 250, 300, 350, 400], "Ir in a cycle": [0, 0, 0, 0, 0, 0, 0], "Ir from the precursor alone, with no sink for its carbon": [0, 0, 0, 0.0053, 0.0059, 0, 0], "Ir from the precursor alone, if its residues can form solids, and its carbon graphite, with no barrier": [0, 0, 0, 0.0053, 0.0059, 0, 0], "C left in broken ligands by its first dose": [8.3, 8.4, 8.6, 11, 17, 19, 19], "at_400_°C_where_the_cycles_give_no_growth": {"left_on_each_nm2": {"CCHCHC*": 2.7, "CCHCHCHC*": 1.4, "CCH2CH2CCCHCHC*": 0.12}}}, "r²SCAN+rVV10": {"outcomes": {"50 °C": "no growth of Ir", "75 to 650 °C": "no growth of Ir, with solid C favoured"}, "°C": [100, 150, 200, 250, 300, 350, 400], "Ir in a cycle": [0, 0, 0, 0, 0, 0, 0], "Ir from the precursor alone, with no sink for its carbon": [0, 0, 0, 0, 0.0072, 0, 0], "Ir from the precursor alone, if its residues can form solids, and its carbon graphite, with no barrier": [0, 0, 0, 0, 0.0072, 0, 0], "C left in broken ligands by its first dose": [8.4, 8.5, 8.6, 11, 19, 20, 20], "at_400_°C_where_the_cycles_give_no_growth": {"left_on_each_nm2": {"CCHCHC*": 2.3, "CCHCHCHC*": 1.5, "CCH2CH2CCCHCHC*": 0.4}}}, "optB88-vdW": {"outcomes": {"50 to 650 °C": "no growth of Ir, with solid C favoured"}, "°C": [100, 150, 200, 250, 300, 350, 400], "Ir in a cycle": [0, 0, 0, 0, 0, 0, 0], "Ir from the precursor alone, with no sink for its carbon": [0, 0, 0, 0.013, 0, 0, 0], "Ir from the precursor alone, if its residues can form solids, and its carbon graphite, with no barrier": [0, 0, 0, 0.013, 0, 0, 0], "C left in broken ligands by its first dose": [8.3, 8.3, 8.4, 9.4, 16, 19, 21], "at_400_°C_where_the_cycles_give_no_growth": {"left_on_each_nm2": {"CCHCHC*": 1.8, "CCHCHCHC*": 1.5, "CCH2CH2CCCHCHC*": 0.78}}}, "RPBE": {"outcomes": {"50 to 200 °C": "no growth of Ir", "225 to 650 °C": "no growth of Ir, with solid C favoured"}, "°C": [100, 150, 200, 250, 300, 350, 400], "Ir in a cycle": [0, 0, 0, 0, 0, 0, 0], "Ir from the precursor alone, with no sink for its carbon": [0, 0, 0, 0, 0, 0, 0], "Ir from the precursor alone, if its residues can form solids, and its carbon graphite, with no barrier": [0, 0, 0, 0, 0, 0, 0], "C left in broken ligands by its first dose": [0, 0, 0, 0, 0, 0, 0], "at_400_°C_where_the_cycles_give_no_growth": {"left_on_each_nm2": {"C*": 2.4}, "most_limiting_step": "The face is still slowly filling with C, of which the doses remove less than they bring."}}, "rev-vdW-DF2, if every adsorbate crowds every other": {"50 to 75 °C": "no growth of Ir", "100 to 625 °C": "no growth of Ir, with solid C favoured", "650 °C": "unlimited growth, with solid C favoured"}}, "one_simulated_cycle": {"about": "Cycle 100 of rev-vdW-DF2's simulation at 400 °C, on each nm². Only the largest amounts are given.", "doses": [{"dose": "Ir(cod)Cp", "gases_given_off_less_taken_up": {}, "left_after_its_purge": {"CCHCHC*": 2.7, "CCHCHCHC*": 1.4, "CCH2CH2CCCHCHC*": 0.12}}, {"dose": "(CH3)3CNH2", "gases_given_off_less_taken_up": {}, "left_after_its_purge": {"CCHCHC*": 2.7, "CCHCHCHC*": 1.4, "CCH2CH2CCCHCHC*": 0.12}}]}, "simulated_window_up_to_400_°C": {"rev-vdW-DF2": "none", "r²SCAN+rVV10": "none", "optB88-vdW": "none", "RPBE": "none", "agreement": "No functional has one.", "rev-vdW-DF2, if every adsorbate crowds every other": "none"}}